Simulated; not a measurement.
{"formula": "BaTe", "space_group": "Fm-3m", "property": "relaxed structure and ground state", "method": {"name": "RPBE", "program": "dft", "in_general": "The crystal is relaxed with density functional theory in a plane-wave PAW code, using RPBE, a GGA functional, with spin. DFT starts from a learned potential's guess (PET-MAD or PET-OMat) where that lies near the starting structure, and from the starting structure too where the guess goes far. A few collinear magnetic orders are tried wherever a moment survives, and the relaxation keeps the starting symmetry unless such an order lowers it. All this is at 0 K, for perfectly ordered crystals, without zero-point energy, spin–orbit coupling, a Hubbard U or long-range dispersion forces.", "caveats": ["Spin–orbit coupling, which is left out, may narrow this gap. In our tests on 257 tellurides, pooled over methods from PBE and r²SCAN to hybrids and G₀W₀, it took 0.2 eV off the gap in the median, and up to 0.6."]}, "values": {"volume_Å3_per_atom": 46.05, "density_g_per_cm3": 4.78, "formation_energy_eV_per_atom": -1.816, "band_gap_eV": 1.85, "least_direct_gap_eV": 2.2, "magnetic_order": "none"}, "structure": {"cell": {"a": 7.168}, "sites": [["Ba", "4a", 0, 0, 0], ["Te", "4b", 0.5, 0.5, 0.5]], "relaxed_in": "RPBE", "starting_structure": "a measured one from the Crystallography Open Database", "before_relaxation": {"space_group": "Fm-3m", "cell": {"a": 6.986}, "sites": [["Ba", "4a", 0, 0, 0], ["Te", "4b", 0.5, 0.5, 0.5]]}}, "measured": ["Measured at an unlisted temperature: a = 6.986 Å (Wyckoff, Crystal Structures, volume 1, 1963; COD 9008602). The relaxed volume is 8.0% larger."], "notes_on_the_results": {"notes": ["Relaxed BaTe: space group Fm-3m, 2 atoms in the primitive cell, 46.05 Å³ per atom, 4.78 g/cm³", "Neighbours: Ba has 6 Te at 3.58 Å [BaTe₆ octahedron]. Te has 6 Ba at 3.58 Å.", "Formation energy: −1.816 eV per atom, from bcc Ba (space group Im-3m) and trigonal Te (space group P3_121).", "Magnetism: no moments survive from a start with parallel spins.", "Band gap (RPBE): 1.85 eV, indirect, from Γ to X. The least direct gap is 2.20 eV, at X. Spin–orbit coupling, which is left out, may narrow this gap. In our tests on 257 tellurides, pooled over methods from PBE and r²SCAN to hybrids and G₀W₀, it took 0.2 eV off the gap in the median, and up to 0.6."]}, "run_times": {"this_calculation": ["RPBE single point (2 atoms, 5×5×5 k-mesh, spin-polarised): 1 s on 4 vCPUs (AMD EPYC).", "RPBE relaxation, 2 runs (2 atoms): 2 s (5×5×5 k-mesh, 5 steps) and 2 s (432 k-points, 3 steps) on 4 vCPUs (AMD EPYC).", "RPBE single point with band energies, 2 runs (2 atoms, 5×5×5 k-mesh): 1 s (bands at 29 k-points) and 1 s (bands at 5 k-points) on 4 vCPUs (AMD EPYC).", "Together these used 28 vCPU-seconds."]}}